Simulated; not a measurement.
{"formula": "Y3Rh3Zn", "space_group": "Cmcm", "property": "relaxed structure and formation energy", "method": {"name": "r²SCAN", "program": "dft", "known_error": "On alloys and other crystals with few anions or none in our tests, it missed measured formation enthalpies by 0.05 eV per atom and volumes by 1.5% on average. Its competing phases and elements may have used any of our builds. Put on one zero, their energies agreed within 0.13 meV per atom in nine of ten, but about one magnetic run in fifty ended in another state."}, "notes": ["A learned potential took the relaxation's first steps, and DFT finished it. No distortion of lower symmetry was looked for, except any that an order of spins or orbitals brings, so the crystal may be unstable against one.", "The hull is built from a list of measured and predicted phases of these elements, in the same method. Most of those were relaxed by a learned potential and then loosely by DFT, which in a few left the potential's cell as it was.", "In our tests the cohesive energies of 22 transition metals missed by 0.4 eV per atom on average, and a compound carries its elements' errors in proportion.", "The states at the Fermi level are averaged over about 0.1 eV.", "A label such as Y1 counts that element's sites, in the structure's order.", "The formation energy is relative to hcp Y (ferromagnetic in r²SCAN, unlike the real metal; the moments lower that metal by about 40 meV per Y atom), fcc Rh and hcp Zn.", "Our list of phases has no other structure of this formula, so none was compared."], "values": {"formation_energy_eV_per_atom": -0.807, "energy_above_hull_meV_per_atom": 25, "cohesive_energy_eV_per_atom": 5.11, "band_gap_eV": 0.0, "states_at_fermi_level_per_eV_per_atom": 0.6, "unenhanced_sommerfeld_coefficient_mJ_per_K2_per_mol_of_atoms": 1.42, "density_g_per_cm3": 7.5, "volume_Å3_per_atom": 20.26, "magnetic_order": "none", "dimensions_of_bonding": 3, "is_polar": false, "nearest_neighbours_Å": {"Rh–Zn": 2.55, "Rh–Rh": 2.71, "Y–Rh": 2.82}, "neighbours": {"Y1": "7 Rh (1 at 2.82, 2 at 3.05 and 4 at 3.07 Å), 2 Zn at 3.42 Å and 6 Y (2 at 3.47 and 4 at 3.64 Å)", "Y2": "6 Rh at 2.84 to 2.97 Å, 3 Zn (2 at 3.19 and 1 at 3.39 Å) and 5 Y (1 at 3.47 and 4 at 3.64 Å)", "Rh1": "2 Rh at 2.71 Å and 7 Y (1 at 2.82, 4 at 2.91 and 2 at 3.05 Å)", "Rh2": "2 Zn at 2.55 Å, 2 Rh at 2.71 and 3.06 Å and 6 Y at 2.84 to 3.07 Å", "Zn": "4 Rh at 2.55 Å and 8 Y (4 at 3.19, 2 at 3.39 and 2 at 3.42 Å) [distorted icosahedron]"}, "lowest_mixture_of_other_formulas": [{"formula": "Y2Rh2Zn", "space_group": "Immm", "share_of_atoms": 0.714, "formation_energy_eV_per_atom": -0.816, "structure_is_from": "OQMD"}, {"formula": "YRh", "space_group": "Pm-3m", "share_of_atoms": 0.286, "formation_energy_eV_per_atom": -0.874, "structure_is_from": "the Materials Project"}], "energy_above_that_mixture_meV_per_atom": 25}, "structure": {"cell": {"a": 4.086, "b": 10.17, "c": 13.648}, "sites": [["Y", "4c", 0, 0.0244, 0.25], ["Y", "8f", 0, 0.3027, 0.1034], ["Rh", "4c", 0, 0.7475, 0.25], ["Rh", "8f", 0, 0.4091, 0.5893], ["Zn", "4a", 0, 0, 0]], "relaxed_in": "r²SCAN", "before_relaxation": {"source": "a calculated one from the Alexandria database", "space_group": "Cmcm", "cell": {"a": 4.105, "b": 10.241, "c": 13.762}, "sites": [["Y", "4c", 0, 0.0251, 0.25], ["Y", "8f", 0, 0.3034, 0.1034], ["Rh", "4c", 0, 0.7487, 0.25], ["Rh", "8f", 0, 0.4086, 0.5905], ["Zn", "4a", 0, 0, 0]]}}, "notes_on_the_results": {"notes": ["No lower state came from starting with parallel or opposed spins."]}, "run_times": {"relaxation_and_ground_state": ["The learned potential PET-MAD, first guess at the structure, which DFT may not use (14 atoms): 8 s on 4 vCPUs (Intel Xeon).", "r²SCAN single point, 3 runs (14 atoms): from 14 s (120 k-points, light settings) to 23 s (40 k-points, spin-polarised) on 4 vCPUs (AMD EPYC), summing to 52 s.", "r²SCAN single point, 9 runs: from 9 s (14 atoms, 120 k-points, spin-polarised, light settings) to 46 s (28 atoms, 90 k-points, spin-polarised, light settings) on 16 vCPUs (AMD EPYC), summing to 2.9 min.", "r²SCAN relaxation (14 atoms, 180 k-points, 5 steps): 18 s on 16 vCPUs (AMD EPYC).", "r²SCAN single point with band energies (14 atoms, 160 k-points, bands at 169 k-points): 22 s on 16 vCPUs (AMD EPYC).", "Together these used 61 vCPU-minutes."]}}